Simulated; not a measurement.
{"material": "amorphous In₅₇Zn₂₂Sn₁₃Ga₈ oxide", "nominal_atomic_percent": {"Ga": 3.26, "In": 23.22, "O": 59.27, "Sn": 5.3, "Zn": 8.96}, "how_its_cells_were_made": "The learned potential PET-MAD-S 1.6 cooled 6 melts of about 100 atoms (starting temperature 3300 to 3800 K) at 73 to 230 K/ps, with its pressure corrected to DFT's, to 45% of their starting temperature, and then to 300 K in a few ps. VASP, in r²SCAN+rVV10 without spin, then relaxed each glass's atoms and volume at 0 K. Springs kept the hot anions from pairing. So fast a quench leaves more disorder than a real glass has, and the composition may really crystallise or unmix.", "cell": "Number 6 of 6. One cell's values scatter about the glass's.", "atoms_in_the_cell": {"Ga": 3, "In": 23, "O": 60, "Sn": 6, "Zn": 9}, "structure": {"method": "A learned potential's quench, last relaxed in r²SCAN+rVV10 by our DFT code.", "cubic_cell_side_angstrom": 10.934, "positions_angstrom": {"Ga": [[8.56, 5.85, 10.8], [4.36, 10.26, 0.81], [9.61, 3.01, 6.21]], "In": [[9.58, 9.71, 5.5], [9.91, 1.23, 3.33], [8.86, 0.27, 8.47], [9.94, 3.02, 0.15], [9.85, 7.89, 2.56], [7.29, 1.09, 0.48], [7.14, 3.33, 9.04], [2.08, 2.47, 1.52], [7.88, 4.14, 2.94], [0.06, 10.92, 0.47], [6.03, 6.96, 4.65], [4.16, 7.26, 7.43], [1.83, 8.13, 0.22], [10.69, 6.17, 8.58], [9.54, 6.64, 5.39], [5.79, 6.64, 10.17], [1.85, 10.31, 3.11], [1.34, 0.95, 6.22], [3.89, 4.49, 4.29], [8.43, 8.77, 10.6], [2.09, 7.15, 4.56], [4.26, 9.96, 5.64], [7.11, 0.68, 5.77]], "O": [[0.14, 7.68, 4.21], [3.86, 6.44, 3.64], [9.98, 6.92, 0.77], [5.34, 8.3, 6.01], [2.3, 6.55, 6.55], [9.33, 5.67, 3.49], [1.08, 7.62, 9.25], [3.84, 8.5, 0.87], [0.38, 3.78, 1.78], [3.82, 3.1, 2.69], [0.5, 2.82, 6.4], [0.81, 1.02, 2.34], [0.9, 10.72, 7.85], [9.44, 3.06, 4.26], [9.1, 1.23, 6.58], [10.17, 4.87, 10.11], [5.94, 2.43, 10.52], [5.21, 5.46, 1.01], [5.92, 2.49, 5.39], [1.62, 4.52, 8.58], [7.56, 6.37, 6.17], [3.2, 3.49, 6.01], [7.36, 10.51, 9.86], [7.25, 5.26, 9.55], [3.22, 3.4, 10.92], [8.65, 2.04, 9.64], [4.9, 5.61, 6.05], [8.15, 3.72, 7.05], [7.99, 9.87, 6.98], [0.79, 1.92, 10.63], [6.08, 10.66, 1.54], [1.58, 4.93, 4.46], [2.82, 9.1, 4.36], [7.33, 7.23, 0.47], [8.69, 9.49, 1.68], [8.44, 8.39, 4.22], [6.0, 8.03, 2.91], [8.34, 0.12, 4.08], [3.27, 0.88, 5.47], [8.96, 7.32, 9.09], [2.9, 1.59, 8.14], [0.21, 10.92, 4.7], [3.41, 9.33, 7.56], [1.87, 10.18, 10.58], [6.45, 2.51, 2.22], [4.03, 6.31, 9.23], [6.04, 8.1, 8.64], [10.01, 10.01, 9.78], [10.54, 5.24, 6.67], [9.27, 1.28, 1.28], [0.64, 9.18, 1.75], [2.11, 6.16, 0.77], [4.43, 10.73, 9.96], [5.5, 3.5, 7.79], [3.45, 0.46, 2.02], [5.77, 10.74, 4.26], [8.38, 4.25, 0.97], [10.16, 8.18, 6.78], [5.53, 0.4, 7.2], [6.37, 4.85, 4.12]], "Sn": [[7.14, 9.64, 3.02], [2.72, 10.61, 8.86], [1.59, 4.62, 6.54], [6.5, 4.44, 6.19], [5.05, 3.52, 1.01], [4.41, 2.09, 6.81]], "Zn": [[10.89, 4.5, 3.54], [5.79, 10.02, 8.72], [4.53, 7.08, 1.96], [1.96, 2.78, 9.35], [7.7, 7.84, 7.6], [0.35, 5.51, 0.82], [5.06, 1.27, 3.11], [2.76, 5.27, 10.1], [0.12, 8.99, 8.32]]}}, "density": {"method": "The volume that VASP's r²SCAN+rVV10 gave after the learned potential's quench.", "known_error": "It was 4% from the measured density (root mean square) in 45 oxide glasses and dense films.", "g_per_cm3": 6.49}, "thermal_conductivity": {"method": "Calculated by the harmonic theory of Allen and Feldman, in r²SCAN+rVV10 without spin, by our plane-wave PAW DFT code. That relaxed the cell's atoms again at its volume, to 0.003 eV/Å, and found its force constants by perturbation theory, at 500 eV and Γ. They were interpolated to 4×4×4 wavevectors, with the long-ranged forces of the Born charges. A mode's diffusivity sums its couplings to the others by the heat flux, and we gave that sum's delta function a Gaussian's standard deviation of 0.99 meV, which is four spacings of the lower half of the modes. The modes have Bose–Einstein statistics, and the structure is frozen at every temperature. Anharmonicity, the long free paths of sound waves, any electrons' heat and a film's interfaces are left out.", "known_error": "It usually reads low, and it failed its check on films. For about 55 bulk oxide glasses at room temperature, it gave a median 0.8 of the measured value, and 0.65 to 1.1 for eight in ten. About a quarter of those were measured as diffusivities, which we multiplied by our own heat capacities. For 19 oxide and nitride films the median was 0.8 too, but that range was 0.5 to 1.6, and it predicted the changes between one laboratory's films no better than assuming none. In–Zn and In–Ga–Zn oxides read 0.45 to 0.75, and no oxide of Hf or Zr could be checked. Other temperatures are nearly unchecked, and the cold values can be much lower still, as Si₃N₄'s was at 100 K.", "at_300_k_w_per_m_k": 0.768, "along_x_y_and_z_at_300_k_w_per_m_k": [0.726, 0.811, 0.767], "by_temperature_w_per_m_k": {"100 K": 0.451, "150 K": 0.581, "200 K": 0.668, "250 K": 0.727, "300 K": 0.768, "400 K": 0.817, "500 K": 0.843, "600 K": 0.858}}, "dielectric_response": {"method": "Perturbation theory in r²SCAN+rVV10 by our DFT code, on a shifted 2×2×2 mesh, with the ions' part from the harmonic modes at Γ. One soft mode can dominate that part in a cell.", "known_error": "These weren't themselves checked against measurements. In 356 oxide cells both constants were a median 2% above those of a method in VASP, whose static constant erred by about 25% against measured oxides. That one was 1.6 to 1.8 times too high for five of nine films with much La or Zr, and only 0.4 to 0.6 of the four highest measured constants, those of Nb₂O₅, SrTa₂O₆, LaLuO₃ and a bismuth borate.", "electronic_dielectric_constant": 4.39, "static_dielectric_constant": 16.7, "mean_born_charges_e": {"Ga": 3.05, "In": 3.23, "O": -2.11, "Sn": 3.95, "Zn": 2.19}}, "notes_on_the_results": {"remarks": ["1 of the 6 melts showed Bragg peaks at first, and ended amorphous only when cooled again, faster."]}, "run_times": ["r²SCAN+rVV10 relaxation, perturbation theory with a field and Allen–Feldman sums in our DFT code (101 atoms): 679 s on 16 vCPUs (AMD EPYC)."]}